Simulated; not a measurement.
{"formula": "MgGaO(BO3)", "space_group": "Pnma", "property": "spin–orbit splittings at the band edges", "method": {"name": "r²SCAN with spin–orbit coupling", "program": "dft", "known_error": "In our tests on 11 semiconductors with no atom heavier than tellurium, r²SCAN's split-off energies were typically 5% under the measured ones (in Carrier and Wei, arXiv:cond-mat/0403409), while its gaps are usually too narrow, and its spin splittings have had only one test against measurement (Sakano et al., arXiv:1205.3005)."}, "notes": ["The bands, and so the gap, were made self-consistent with spin–orbit coupling, with no atom moved.", "The crystal has an inversion, which with time reversal keeps every level twofold, so no band's spins are split.", "Coordinates of k are in the reciprocal axes of the conventional cell.", "The remaining notes are on the crystal's structure and ground state.", "The gap in r²SCAN is typically 20 to 30% too narrow, by our tests."], "values": {"r²SCAN_gap_without_the_coupling_eV": 4.13, "r²SCAN_gap_with_the_coupling_eV": 4.13, "valence_top_at": "zone-boundary point k = (0.5, 0, 0)", "conduction_bottom_at": "Γ", "valence_spin_splitting_meV": 0, "valence_spin_splitting_coefficient_α_eV_Å": 0, "conduction_spin_splitting_meV": 0, "conduction_spin_splitting_coefficient_α_eV_Å": 0}, "structure": {"cell": {"a": 9.219, "b": 3.061, "c": 9.305}, "sites": [["Mg", "4c", 0.1035, 0.25, 0.1851], ["Ga", "4c", 0.1155, 0.25, 0.5677], ["B", "4c", 0.1657, 0.25, 0.8703], ["O", "4c", 0.008, 0.25, 0.3849], ["O", "4c", 0.0214, 0.25, 0.8706], ["O", "4c", 0.244, 0.25, -0.0002], ["O", "4c", 0.2419, 0.25, 0.7401]], "relaxed_in": "r²SCAN", "starting_structure": "a calculated one from the Materials Project"}, "ground_state": {"method": "r²SCAN", "program": "dft", "energy_above_hull_meV_per_atom": 0, "magnetic_order": "none"}, "notes_on_the_results": {"notes": ["Without the coupling, neither edge is a threefold level that lies clear of the other bands, so no split-off energy is given."]}, "run_times": {"this_property": ["r²SCAN+SOC single point with band energies (28 atoms, 32 k-points, with a search for the band edges over many further k-points): 19 s on 16 vCPUs (AMD EPYC)."]}}